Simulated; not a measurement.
{"formula": "MnSnGe2Br8", "space_group": "P-1", "property": "band gap", "method": {"name": "HSE06, without phonons or spin–orbit coupling, but for the values that name the coupling", "program": "dft", "known_error": "We have no test on such magnets, and in our tests on 44 magnetic insulators of 3d metals HSE06 missed the measured gap by 0.7 eV on average."}, "notes": ["Whether the gap is direct is judged in the zone of the magnetic cell, which is twice as large as the crystal's primitive cell and folds its bands.", "Excitations within a partly filled d shell can absorb light far below this gap.", "That is with the moments along c, and is only an estimate, since a magnet's band edges may be other states in the two methods.", "The remaining notes are on the crystal's structure and ground state.", "r²SCAN+U+rVV10 can choose the wrong magnetic order, or give one to a crystal that really has none."], "values": {"band_gap_eV": 2.72, "gap_type": "indirect", "least_direct_gap_eV": 2.96, "band_gap_with_spin_orbit_eV": 2.69, "sizes_of_the_largest_moments_within_atomic_spheres_μB": {"Mn": 4.54}}, "structure": {"cell": {"a": 6.366, "b": 6.894, "c": 8.369, "alpha": 89.32, "beta": 89.99, "gamma": 88.31}, "sites": [["Mn", "1a", 0, 0, 0], ["Sn", "1b", 0, 0, 0.5], ["Ge", "2i", 0.4692, 0.4621, 0.7618], ["Br", "2i", 0.2276, 0.8284, 0.7751], ["Br", "2i", 0.236, 0.3279, 0.981], ["Br", "2i", 0.2661, 0.8642, 0.2313], ["Br", "2i", 0.2599, 0.3485, 0.5222]], "relaxed_in": "r²SCAN+U+rVV10 (U = 1.7 eV on Mn)", "starting_structure": "a calculated one from the Alexandria database"}, "ground_state": {"method": "r²SCAN+U+rVV10", "program": "dft", "energy_above_hull_meV_per_atom": 50, "band_gap_eV": 2.28, "band_gap_with_spin_orbit_eV": 2.25, "magnetic_order": "antiferromagnetic"}, "notes_on_the_results": {"notes": ["The gap with spin–orbit coupling is HSE06's, less the 0.03 eV that the coupling takes from the gap in r²SCAN+U+rVV10 on this structure."]}, "run_times": {"this_property": ["HSE06 single point with band energies (24 atoms, 12 k-points, bands at 9 k-points, spin-polarised): 83 s on 32 vCPUs (Intel Xeon).", "PBEsol+U single point (24 atoms, 6 k-points, spin-polarised): 27 s on 4 vCPUs (Intel Xeon).", "HSE06 single point (24 atoms, 12 k-points, spin-polarised): 76 s on 32 vCPUs (Intel Xeon).", "Together these used 87 vCPU-minutes."]}}